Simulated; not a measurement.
{"formula": "Zn4Te3Se", "space_group": "P-43m", "property": "core-level binding energy in X-ray photoemission", "of": {"line": "Se 3d5/2"}, "method": {"name": "HSE06 without the valence electrons' spin–orbit coupling, with a core electron taken out of one atom in a supercell of 32 atoms, and the valence electrons relaxed (ΔSCF)", "program": "dft", "known_error": "In our tests without moments, this calculation in HSE06 put 15 measured lines of elements past Ti too low by 0.4 to 2.8 eV, so only differences between one element's crystals should be set against measurements."}, "notes": ["The hole leaves the supercell charged. The DFT code adds 0.29 eV for its periodic images, with the electrons' permittivity of 7.5 that it gives in r²SCAN.", "Counted from the valence band's top, an energy tells as much of that top as of the atom's charge, and a spectrum that is counted from the Fermi level would lie higher.", "If the valence band's top is mainly of the p states of Te, spin–orbit coupling would raise it, and the energy with it, by tenths of an eV.", "The energies are the calculation's own, with no measured line to set their scale. In the supercell, the DFT code's search for a lower state of the electrons was off. Satellites, vibrations and surfaces are left out.", "The remaining notes are on the crystal's structure and ground state.", "The gap in r²SCAN+rVV10 is typically 20 to 30% too narrow, by our tests.", "With spin–orbit coupling a gap in r²SCAN+rVV10 is usually too narrow, so it needn't be nearer the real one than the gap without."], "structure": {"cell": {"a": 5.974}, "sites": [["Zn", "4e", 0.2406, 0.2406, 0.2406], ["Te", "3c", 0, 0.5, 0.5], ["Se", "1a", 0, 0, 0]], "relaxed_in": "r²SCAN+rVV10", "starting_structure": "an ordered model of a disordered alloy, made by putting other elements into a structure from the Materials Project or the Crystallography Open Database and relaxing it with the learned potential PET-OMat"}, "values": {"binding_energy_from_the_valence_band_top_eV": 53.04, "counted_from": "the valence band's top"}, "ground_state": {"method": "r²SCAN+rVV10", "program": "dft", "energy_above_hull_meV_per_atom": 18, "magnetic_order": "none"}, "notes_on_the_results": {"notes": ["The same calculation in plain r²SCAN gives 54.31 eV. Part of that difference is the core's own, and alike in all of the element's crystals."]}, "run_times": {"this_property": ["HSE06 single point (8 atoms, 32 k-points): 13 s on 16 vCPUs (AMD EPYC).", "r²SCAN DFPT permittivity and Born charges with their ground state (8 atoms, 5×5×5 k-mesh, 5×5×5 k-mesh for the density and further k-points of its own for the field's response): 55 s on 4 vCPUs (AMD EPYC).", "pydefect, image-charge correction: 2 s on 4 vCPUs (AMD EPYC).", "HSE06 ΔSCF core-level binding energy from a ground state and a spin-polarised core-hole run (32 atoms, 2×2×2 k-mesh): 7.8 min on 16 vCPUs (AMD EPYC).", "r²SCAN+rVV10 single point (8 atoms, 32 k-points): 6 s on 4 vCPUs (AMD EPYC).", "r²SCAN single point (8 atoms, 32 k-points): 7 s on 4 vCPUs (AMD EPYC).", "r²SCAN ΔSCF core-level binding energy from a ground state and a spin-polarised core-hole run (32 atoms, 2×2×2 k-mesh): 25 s on 16 vCPUs (AMD EPYC).", "Together these used 2.3 vCPU-hours."]}}